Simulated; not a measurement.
{"material": "amorphous Si₂N₂O", "defect": "N vacancy", "method": "These results are calculated by density functional theory, in the hybrid HSE06 unless a key names another functional. The film is modelled by 6 periodic cells, with no surface, which were chosen from 32 for a low energy, a wide gap and few dangling bonds. First the learned potential PET-MAD-S 1.6 quenched 1 from the melt at about 60 K/ps, with springs to keep hot anions from pairing; learned NEP potentials quenched 5 from the melt at about 4 K/ps and a chosen density, with springs against gas molecules, and the learned PET-MAD-S 1.6 annealed those. r²SCAN then aged each by keeping whichever of over 100 local disturbances lowered it, and r²SCAN+rVV10 relaxed it to zero stress. Plain r²SCAN then relaxed its atoms once more. Each site is a random N atom of a cell. The film only relaxes about the defect, and isn't melted or annealed with it. The search can move the defect by a bond or more, and to another place at each charge. Our plane-wave PAW DFT code relaxed each charge at fixed volume and spin, first in r²SCAN (500 eV) from distorted starts and from the neighbouring charges' structures, and then in HSE06 (450 eV) from the best of those, at the k-point (¼, ¼, ¼), with Γ too for the band edges. Spin–orbit coupling and zero-point motion are left out. Charged cells have Kumagai and Oba's correction, and vertical levels that of Gake et al., both in our own code, with the film's dielectric constants from perturbation theory in r²SCAN, at Γ in one to three of its cells.", "known_error": "In our tests, mostly on vacancies, H and main-group guests in oxides and nitrides, a site's thermodynamic level in HSE06 moved by 0.05 eV in VASP at the same structures (root mean square), by 0.2 in a cell four times as large, and by 0.2 with 60% more starts, which moved a mean of six sites by 0.1. Most hardly moved, and a few by 1 eV or more. Those starts moved HSE06's vertical levels by 0.4 eV, and formation energies in both HSE06 and r²SCAN by 0.2, apart from two sites in Si₃N₄. Where we compared them, HSE06's gaps of such cells lay from about 1.5 eV under measured ones (SiO₂ and AlN) to about 1 over (Nb₂O₅), so whether a level near an edge is in a real film's gap isn't settled.", "check_against_measurements": "We found no measured level of an identified defect in an amorphous nitride. In HSE06, eleven vertical levels in amorphous oxides were 0.9 eV from measured absorption, photoemission and detrapping energies (root mean square), which misses our bar of 0.6, though an absorption also has the attraction that these leave out. The error in a change was 1.2 eV, against 2.1 for predicting none. HSE06's thermodynamic levels in two silicate glasses failed against redox potentials in melts: under 80% of pairs were in order, and changes were worse than predicting none. A melt compensates each charge and these cells don't, and the errors follow the defect's charge, by about 1 eV for each unit.", "warnings": ["Some of these results are doubtful; see the notes after them."], "definitions": "A level is the Fermi level at which two relaxed charges are equal in energy, whatever barrier lies between them. A vertical level keeps the atoms of its first charge, and has no attraction between electron and hole. Each method's edges are its own highest filled and lowest empty levels of the same cell with nothing added. They can be tail states, and they and the film's own traps can lie on the miscoordinated atoms that a fast quench leaves. U is the level at which a charge gains an electron less that at which it loses one. It is given only at sites where every carrier is on or beside the defect, so its mean needn't be the difference of the mean levels. A carrier counts as spread if under about half of it lies in a sphere of 15 atoms' volume. So small a cell can't hold a shallow, hydrogen-like state. A state with no unpaired electron is spin-restricted. Each method has its own state of each charge, which is the lowest that it found, except that one with a spread carrier has to be 0.7 eV lower to count, and one with a carrier trapped elsewhere 0.5 eV. Charges that weren't tried can be lower, as the film itself can trap further carriers. A bond is any contact within 0.45 Å of the covalent radii's sum that no third atom bridges at over 80°. Formation energies have the Fermi level at the method's own valence edge, and exchange atoms with N₂ molecules. They leave out what the glass itself gained, where undoing the defect shows a gain. That as first relaxed is of the vacancy where it was made, with no search. An atom's spin or share is that in its Voronoi cell.", "charges_tried": ["+2", "+1", "0", "−1"], "charges_left_out_as_too_large_for_the_cell": ["+3"], "site": "10 of 12", "place_angstrom": [4.66, 2.95, 1.29], "bonds_of_the_N_that_was_there_in_r2scan": "Si at 1.69, Si at 1.70, Si at 1.73 Å", "the_host_cells_atoms_by_number_of_bonds_in_r2scan": {"N": {"2": 1, "3": 42, "4": 1}, "O": {"2": 21, "3": 1}, "Si": {"4": 43, "5": 1}}, "structure_before_relaxing_made_from_the_r2scan_host": {"lattice_angstrom": [[10.914, -0.054, 0.13], [-0.053, 10.966, 0.241], [0.13, 0.241, 10.804]], "positions_angstrom": {"N1": [7.07, 7.89, 7.65], "N2": [8.35, 8.56, 3.06], "N3": [9.15, 5.31, 3.82], "N4": [0.16, 7.31, 9.92], "N5": [0.18, 7.77, 3.77], "N6": [9.4, 1.36, 2.13], "N7": [4.72, 7.59, 9.45], "N8": [7.15, 4.11, 5.3], "N9": [1.96, 6.48, 0.44], "N10": [10.13, 6.5, 1.86], "N11": [2.48, 6.41, 8.42], "N12": [0.32, 10.53, 9.38], "N13": [7.04, 9.57, 5.29], "N14": [10.69, 0.41, 7.08], "N15": [4.58, 2.88, 9.33], "N16": [0.65, 8.8, 1.21], "N17": [1.11, 5.06, 3.79], "N18": [4.57, 0.67, 7.57], "N19": [6.7, 1.43, 5.86], "N20": [6.26, 9.37, 9.93], "N21": [10.74, 10.15, 3.73], "N22": [9.74, 8.45, 8.15], "N23": [2.72, 9.41, 2.91], "N24": [6.81, 4.29, 10.28], "N25": [9.08, 0.67, 4.9], "N26": [0.22, 2.04, 4.36], "N27": [8.83, 8.58, 10.92], "N28": [4.14, 2.86, 6.56], "N29": [2.09, 1.67, 8.58], "N30": [4.63, 4.91, 4.65], "N31": [6.81, 4.12, 2.55], "N32": [9.22, 5.74, 6.67], "N33": [9.28, 2.9, 6.58], "N34": [4.42, 7.42, 1.33], "N35": [1.86, 0.17, 0.3], "N36": [9.03, 4.03, 0.93], "N37": [4.16, 11.0, 5.42], "N38": [3.83, 0.69, 2.48], "N39": [4.1, 5.25, 10.42], "N40": [7.07, 0.14, 3.15], "N41": [5.15, 9.08, 3.41], "N42": [2.75, 3.19, 3.56], "N43": [4.99, 5.14, 7.8], "O44": [4.12, 9.87, 0.55], "O45": [9.26, 8.27, 5.68], "O46": [2.71, 5.19, 6.16], "O47": [7.08, 1.91, 0.96], "O48": [8.5, 10.62, 9.13], "O49": [2.2, 10.32, 7.25], "O50": [0.53, 4.55, 7.42], "O51": [0.39, 3.21, 2.02], "O52": [0.66, 7.03, 6.59], "O53": [3.16, 6.91, 3.8], "O54": [2.4, 3.08, 10.89], "O55": [7.64, 10.5, 0.95], "O56": [7.62, 6.35, 1.67], "O57": [9.33, 3.99, 8.99], "O58": [6.92, 3.19, 7.84], "O59": [5.27, 2.46, 3.88], "O60": [7.24, 6.82, 5.12], "O61": [8.61, 6.26, 9.69], "O62": [4.64, 9.01, 7.33], "O63": [10.91, 2.27, 10.65], "O64": [2.31, 8.95, 9.78], "O65": [3.49, 5.1, 2.18], "Si66": [10.14, 1.57, 5.9], "Si67": [4.92, 8.69, 10.79], "Si68": [10.18, 0.81, 3.57], "Si69": [3.12, 10.66, 1.51], "Si70": [9.83, 4.28, 7.47], "Si71": [10.1, 2.67, 1.21], "Si72": [4.06, 10.4, 3.85], "Si73": [8.49, 4.71, 10.17], "Si74": [4.24, 4.56, 6.29], "Si75": [7.34, 8.14, 6.09], "Si76": [5.95, 3.99, 4.05], "Si77": [0.45, 7.12, 0.78], "Si78": [3.76, 2.05, 8.1], "Si79": [3.02, 5.13, 3.75], "Si80": [7.46, 0.29, 4.84], "Si81": [9.49, 7.61, 9.65], "Si82": [1.08, 3.31, 3.5], "Si83": [1.27, 9.93, 10.63], "Si84": [4.96, 1.43, 6.0], "Si85": [6.85, 9.4, 3.58], "Si86": [3.91, 3.59, 10.72], "Si87": [3.82, 10.33, 7.02], "Si88": [7.53, 2.85, 6.39], "Si89": [4.01, 2.37, 2.79], "Si90": [1.83, 7.37, 9.63], "Si91": [4.12, 6.09, 8.93], "Si92": [8.19, 5.49, 5.26], "Si93": [9.91, 10.19, 8.44], "Si94": [7.82, 0.76, 1.75], "Si95": [9.74, 8.76, 4.12], "Si96": [0.96, 9.08, 2.88], "Si97": [5.79, 8.5, 8.45], "Si98": [8.3, 4.97, 2.28], "Si99": [8.69, 7.56, 1.66], "Si100": [5.88, 3.93, 8.82], "Si101": [3.5, 6.02, 0.91], "Si102": [1.57, 5.78, 7.13], "Si103": [6.31, 3.32, 1.07], "Si104": [1.55, 1.88, 10.25], "Si105": [3.93, 7.98, 2.88], "Si106": [10.0, 7.32, 6.88], "Si107": [7.79, 9.88, 10.4], "Si108": [1.26, 0.34, 7.84], "Si109": [10.73, 6.05, 3.49]}}, "gap_in_hse06_ev": 4.78, "gap_in_r2scan_ev": 3.81, "levels": [{"charges": "+2/+1", "above_valence_edge_in_hse06_ev": 0.35, "below_conduction_edge_in_hse06_ev": 4.43, "above_valence_edge_in_r2scan_ev": -0.21}, {"charges": "+1/0", "above_valence_edge_in_hse06_ev": 2.54, "below_conduction_edge_in_hse06_ev": 2.23, "above_valence_edge_in_r2scan_ev": 1.87}, {"charges": "0/−1", "above_valence_edge_in_hse06_ev": 2.88, "below_conduction_edge_in_hse06_ev": 1.9, "above_valence_edge_in_r2scan_ev": 2.28}], "vertical_levels": [{"from_charge": "+2", "to_charge": "+1", "above_valence_edge_in_hse06_ev": 1.7, "below_conduction_edge_in_hse06_ev": 3.08}, {"from_charge": "+1", "to_charge": "0", "above_valence_edge_in_hse06_ev": 4.25, "below_conduction_edge_in_hse06_ev": 0.52}, {"from_charge": "0", "to_charge": "+1", "above_valence_edge_in_hse06_ev": 1.29, "below_conduction_edge_in_hse06_ev": 3.49}, {"from_charge": "0", "to_charge": "−1", "above_valence_edge_in_hse06_ev": 4.5, "below_conduction_edge_in_hse06_ev": 0.28}], "u_by_charge_in_hse06_ev": {"+1": 2.2, "0": 0.34}, "neutral_formation_energy_as_first_relaxed_in_hse06_ev": 4.38, "neutral_formation_energy_as_first_relaxed_in_r2scan_ev": 4.5, "states_in_hse06": [{"charge": "+2", "unpaired_electrons": 1, "carriers": "on or beside the defect", "lowest_of_the_charges_tried_at_fermi_levels": "below 0.35 eV", "formation_energy_in_hse06_ev": 1.49, "formation_energy_in_r2scan_ev": 2.85, "correction_included_in_hse06_ev": 0.73, "shortest_new_or_shortened_unbridged_contacts_between_the_films_cations": ["Si86–Si89 at 2.46 Å"], "atoms_with_most_spin": [{"atom": "N42", "spin": 0.82, "from_where_the_vacancy_was_made_angstrom": 2.8, "bonds": "Si at 1.70, Si at 1.73 Å"}], "unpaired_electrons_tried_in_either_method": [1], "starts": {"HSE06": 1, "r²SCAN": 22}, "largest_force_ev_per_angstrom": 0.012, "relaxed_positions_of_atoms_that_moved_over_0.15_angstrom": {"N11": [2.47, 6.22, 8.53], "N15": [4.64, 2.75, 9.46], "N31": [6.91, 4.32, 2.53], "N36": [8.81, 3.97, 0.87], "N38": [4.0, 0.65, 2.3], "N39": [4.16, 5.11, 10.61], "N42": [2.61, 2.84, 3.25], "N43": [4.96, 5.02, 7.9], "O44": [4.09, 9.72, 0.5], "O47": [6.82, 1.94, 1.1], "O50": [0.58, 4.48, 7.27], "O51": [0.17, 3.44, 2.03], "O53": [3.19, 7.04, 3.89], "O56": [7.63, 6.51, 1.66], "O59": [5.26, 2.62, 3.5], "O65": [3.47, 4.99, 2.4], "Si73": [8.52, 4.8, 9.99], "Si79": [3.05, 5.4, 3.97], "Si86": [3.96, 3.43, 10.91], "Si89": [4.05, 2.37, 2.41], "Si91": [4.11, 5.94, 9.07], "Si98": [8.43, 5.22, 2.31], "Si101": [3.48, 5.89, 1.06], "Si103": [7.02, 3.51, 1.02]}}, {"charge": "+1", "unpaired_electrons": 0, "carriers": "on or beside the defect", "lowest_of_the_charges_tried_at_fermi_levels": "above 0.35 eV and below 2.54 eV", "formation_energy_in_hse06_ev": 1.83, "formation_energy_in_r2scan_ev": 2.64, "correction_included_in_hse06_ev": 0.21, "shortest_new_or_shortened_unbridged_contacts_between_the_films_cations": ["Si86–Si103 at 2.36 Å"], "unpaired_electrons_tried_in_either_method": [0, 2], "starts": {"HSE06": 1, "r²SCAN": 32}, "largest_force_ev_per_angstrom": 0.034, "relaxed_positions_of_atoms_that_moved_over_0.15_angstrom": {"N31": [6.7, 4.21, 2.45], "N42": [2.66, 3.17, 3.7], "O47": [6.85, 1.92, 1.05], "O54": [2.75, 2.87, 11.16], "O63": [11.09, 2.36, 10.71], "O65": [3.52, 4.94, 2.18], "Si86": [4.18, 3.56, 10.81], "Si89": [3.83, 2.19, 3.19], "Si103": [6.2, 3.39, 0.96], "Si104": [1.7, 1.89, 10.37]}}, {"charge": "0", "unpaired_electrons": 1, "carriers": "on or beside the defect", "lowest_of_the_charges_tried_at_fermi_levels": "above 2.54 eV and below 2.88 eV", "formation_energy_in_hse06_ev": 4.38, "formation_energy_in_r2scan_ev": 4.5, "shortest_new_or_shortened_unbridged_contacts_between_the_films_cations": ["Si86–Si103 at 2.31 Å"], "atoms_with_most_spin": [{"atom": "Si89", "spin": 0.49, "from_where_the_vacancy_was_made_angstrom": 1.9, "bonds": "N at 1.68, O at 1.71, N at 1.73 Å"}], "unpaired_electrons_tried_in_either_method": [1], "starts": {"HSE06": 1, "r²SCAN": 23}, "largest_force_ev_per_angstrom": 0.033, "relaxed_positions_of_atoms_that_moved_over_0.15_angstrom": {"N31": [6.67, 4.11, 2.49], "N42": [2.68, 3.2, 3.73], "O47": [6.82, 1.9, 1.03], "O54": [2.74, 2.9, 11.12], "O59": [5.21, 2.41, 4.06], "O63": [11.09, 2.36, 10.71], "Si86": [4.18, 3.58, 10.81], "Si89": [3.92, 2.36, 2.94], "Si103": [6.16, 3.37, 0.95], "Si104": [1.71, 1.9, 10.35]}}, {"charge": "−1", "unpaired_electrons": 0, "carriers": "on or beside the defect", "lowest_of_the_charges_tried_at_fermi_levels": "above 2.88 eV", "formation_energy_in_hse06_ev": 7.26, "formation_energy_in_r2scan_ev": 6.78, "correction_included_in_hse06_ev": 0.32, "shortest_new_or_shortened_unbridged_contacts_between_the_films_cations": ["Si86–Si103 at 2.32 Å", "Si84–Si89 at 2.33 Å"], "other_minima": [{"uncorrected_energy_over_this_in_hse06_ev": -0.24, "unpaired_electrons": 0, "carriers": "some trapped elsewhere in the film"}], "unpaired_electrons_tried_in_either_method": [0], "starts": {"HSE06": 2, "r²SCAN": 19}, "largest_force_ev_per_angstrom": 0.037, "relaxed_positions_of_atoms_that_moved_over_0.15_angstrom": {"N8": [7.14, 4.14, 5.15], "N15": [4.73, 2.82, 9.3], "N18": [4.38, 0.71, 7.29], "N19": [6.61, 1.5, 5.73], "N23": [2.69, 9.22, 2.8], "N28": [4.14, 3.02, 6.66], "N29": [2.15, 1.72, 8.71], "N31": [6.8, 4.28, 2.38], "N34": [4.44, 7.27, 1.32], "N37": [3.49, 10.17, 5.43], "N38": [3.78, 0.55, 2.68], "N41": [5.15, 8.94, 3.35], "N42": [2.69, 3.13, 3.81], "O46": [2.77, 5.34, 6.14], "O47": [6.93, 1.94, 1.01], "O49": [2.14, 10.24, 7.64], "O53": [3.13, 6.75, 3.67], "O54": [2.83, 2.81, 11.18], "O58": [6.98, 3.27, 7.72], "O59": [5.31, 2.66, 3.31], "O62": [4.67, 9.09, 7.55], "O63": [11.14, 2.35, 10.75], "O65": [3.51, 4.84, 2.14], "Si72": [3.89, 10.08, 3.92], "Si76": [5.95, 4.06, 3.86], "Si84": [4.8, 1.59, 5.87], "Si86": [4.25, 3.52, 10.81], "Si87": [3.65, 10.21, 7.04], "Si89": [3.91, 1.94, 3.74], "Si103": [6.23, 3.4, 0.96], "Si104": [1.76, 1.87, 10.42], "Si108": [1.24, 0.4, 8.02]}}], "notes_on_the_results": {"warnings": ["In Si₃N₄, in both HSE06 and r²SCAN, a longer search lowered a few sites of defects in place of N by 2 eV or more, as the network rebonded about them, so these formation energies are the least settled."]}}